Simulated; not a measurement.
{"reaction": "LaCl3(py) → LaCl3 + pyridine", "what": "Loss of py from trichloro(pyridine)lanthanum as a neutral molecule, in the gas", "ligands": {"py": "pyridine"}, "about": "Each species is calculated as one uncharged molecule in vacuum, in its lowest form found, whatever its form in a real solid, liquid or vapour. Molecules are chosen to fill series, and some have never been made.", "series": ["Loss of py from MCl3(py) as a neutral molecule, in the gas", "Loss of L from LaCl3L as a neutral molecule, in the gas"], "method": {"program": "The DFT code, in Gaussian basis sets, with all electrons and scalar relativity (X2C).", "structures": "Shapes, conformers and spins were searched with the learned potential OrbMol-v2. The lowest few of each spin were then relaxed in PBE0-D3(BJ), which also gave the harmonic vibrations. That used x2c-TZVPPall on C and H, and the energies' basis on other atoms.", "energies": "Single points on those structures, each with a search for lower electronic states, in x2c-TZVPPall (quadruple zeta from K on) with added diffuse functions, and with no counterpoise correction. Open shells are unrestricted, and so is a singlet where that lowers it. Each species has the spin that is lowest in ωB97M-V, which is the main method. ωB97M(2) is a double hybrid.", "CCSD(T)": "On restricted Hartree–Fock orbitals, in x2c-TZVPPall, plus MP2's change on going to x2c-QZVPPall with added diffuse functions. Hf to Hg instead have cc-pwCVTZ-PP and cc-pwCVQZ-PP, with core potentials. The valence is correlated, with any shells just under it, and the rest is frozen. It isn't extrapolated to a complete basis.", "thermal_terms": "An ideal gas at 1 bar, of rigid rotors with PBE0-D3(BJ)'s unscaled harmonic vibrations. The entropy of modes under about 100 cm⁻¹ is damped by Grimme's formula. Only one conformer counts, so entropies and free energies of floppy molecules are rough. All the methods share these terms, and the spin–orbit shift.", "charges_and_bond_orders": "Intrinsic charges and spin populations come from the DFT code's own form of intrinsic atomic orbitals, and bond orders are Wiberg–Mayer indices in similar orbitals.", "spin_orbit_coupling": "Its shift is that of self-consistent two-component PBE0, in a triple-zeta basis with spin–orbit core potentials on heavy atoms. A light degenerate radical has its first-order lowering instead, and a free F, Cl or Br atom has its hydride's shift plus that lowering (an atom's from the DFT code's built-in PBE atom)."}, "check_against_measurements": "This reaction counts as unchecked, as the check had too few cases like it. On 25 measured binding enthalpies of neutral ligands (mostly CO on transition metals, and amines and ethers on group 13), ωB97M-V is off by a mean of 13 kJ/mol (12%), and misses the marks that were set beforehand.", "check_of_the_search": "Of 139 random reactions that were searched again, with 2.5 times the effort and other random starts, 0 of 263 species and 2 of 32 saddles came out over 4 kJ/mol lower. The largest fall in a barrier was 41 kJ/mol (13%). The reaction enthalpies moved by a mean of 0.1 kJ/mol (0.04%). That leaves out 1 whose repeat hadn't ended.", "products_less_reactants": {"enthalpy_at_298_K_kJ_per_mol": {"ωB97M-V": 130.2, "PBE0-D3(BJ)": 128.6, "r²SCAN-D4": 124.3, "ωB97M(2)": 135.4, "CCSD(T)": 136.2}, "agreement": "The 5 values agree on its sign. They span 12 kJ/mol, or 9% of ωB97M-V's.", "its_parts_kJ_per_mol": {"ωB97M-V electronic energy": 136.9, "spin–orbit shift": 0.0, "PBE0-D3(BJ) zero-point energy": -4.3, "heating to 298 K": -2.5}, "PBE0-D3(BJ)_entropy_at_298_K_J_per_mol_K": 159, "ωB97M-V_Gibbs_energy_at_1_bar_kJ_per_mol": {"298 K": 83, "500 K": 47, "700 K": 12}, "D3(BJ)_dispersion's_part_of_PBE0's_value_kJ_per_mol": 14.7}, "the_broken_bond_in_PBE0-D3(BJ)": {"ligand": "py", "distances_Å": {"La–N": 2.583}, "bond_order": 0.4, "relaxed_force_constant_N_per_m": 78, "ligand's_intrinsic_charge_e": 0.22, "ligand's_Bader_charge_e": 0.09, "electronic_energy_to_part_the_unrelaxed_fragments_kJ_per_mol": 140, "their_relaxation_afterwards_kJ_per_mol": {"the rest": -3, "the ligand": -1}}, "ceilings_on_the_rate": {"method": "A rough ceiling, as no path was searched: the equilibrium constant, times the rate at which the two products would rejoin if every collision of hard spheres 5 Å across did so, and at most kT/h. A barrier to rejoining, a change of spin or the need to line up makes the real rate lower, perhaps by powers of ten. It's the forward rate alone, in the high-pressure limit, so a small molecule at a reactor's pressure can be far slower, and a surface far faster. The rates aren't checked against measurements, and an error of 10 kJ/mol changes one 8-fold at 300 °C. The methods share their entropies, whose error can be tenfold too, and isn't in the spread.", "200 °C": {"log10_of_the_rate_per_s": {"ωB97M-V": 3.9, "PBE0-D3(BJ)": 4.1, "r²SCAN-D4": 4.6, "ωB97M(2)": 3.4, "CCSD(T)": 3.3}, "spread_across_methods_in_powers_of_ten": 1.3, "in_ωB97M-V": {"set_by": "the products' parting", "ΔH_kJ_per_mol": 127, "log10_of_the_prefactor_of_exp(−ΔH/RT)_per_s": 18.0}}, "300 °C": {"log10_of_the_rate_per_s": {"ωB97M-V": 6.5, "PBE0-D3(BJ)": 6.7, "r²SCAN-D4": 7.1, "ωB97M(2)": 6.0, "CCSD(T)": 6.0}, "spread_across_methods_in_powers_of_ten": 1.1, "in_ωB97M-V": {"set_by": "the products' parting", "ΔH_kJ_per_mol": 126, "log10_of_the_prefactor_of_exp(−ΔH/RT)_per_s": 18.0}}, "400 °C": {"log10_of_the_rate_per_s": {"ωB97M-V": 8.3, "PBE0-D3(BJ)": 8.4, "r²SCAN-D4": 8.8, "ωB97M(2)": 7.9, "CCSD(T)": 7.9}, "spread_across_methods_in_powers_of_ten": 0.9, "in_ωB97M-V": {"set_by": "the products' parting", "ΔH_kJ_per_mol": 124, "log10_of_the_prefactor_of_exp(−ΔH/RT)_per_s": 18.0}}}, "species": [{"species": "LaCl3(py)", "name": "trichloro(pyridine)lanthanum", "formula": "C5H5Cl3LaN", "spin": "singlet", "starts_relaxed": {"by the learned potential": 32, "by DFT, until clearly higher": 2}, "in_PBE0-D3(BJ)": {"bonds_to_the_centre": [{"ligand": "Cl", "count": 2, "distances_Å": {"La–Cl": 2.616}, "bond_order": 0.91, "relaxed_force_constant_N_per_m": 138, "ligand's_intrinsic_charge_e": -0.46}, {"ligand": "Cl", "count": 1, "distances_Å": {"La–Cl": 2.599}, "bond_order": 0.95, "relaxed_force_constant_N_per_m": 149, "ligand's_intrinsic_charge_e": -0.44}, {"ligand": "py", "count": 1, "distances_Å": {"La–N": 2.583}, "bond_order": 0.4, "relaxed_force_constant_N_per_m": 78, "ligand's_intrinsic_charge_e": 0.22}], "angles_degrees": {"Cl–La–Cl": [118, 123], "Cl–La–N": [92, 100]}, "centre's_charge_e": {"intrinsic": 1.13, "Bader": 2.11}, "dipole_moment_D": 7.38, "highest_filled_level_eV": -8.25, "orbital_gap_eV": 5.78, "zero_point_energy_kJ_per_mol": 245.1, "entropy_at_298_K_J_per_mol_K": 480, "strongest_harmonic_infrared_bands_[cm⁻¹,km/mol]": [[307, 249], [720, 55], [1048, 29], [1493, 38], [1674, 46]], "atoms_Å": "La 0.000 0.000 0.000; Cl 0.617 -1.157 -2.264; Cl 0.423 -1.336 2.189; Cl -1.557 2.097 0.143; C 2.160 2.639 0.580; C 3.297 3.423 0.626; C 4.449 2.961 0.012; C 4.424 1.734 -0.630; C 3.247 1.010 -0.632; N 2.136 1.452 -0.034; H 1.231 2.965 1.034; H 3.271 4.378 1.133; H 5.356 3.552 0.031; H 5.300 1.338 -1.127; H 3.176 0.052 -1.134"}}, {"species": "LaCl3", "name": "lanthanum trichloride", "formula": "Cl3La", "spin": "singlet", "starts_relaxed": {"by the learned potential": 16, "by DFT, until clearly higher": 3}, "in_PBE0-D3(BJ)": {"bonds_to_the_centre": [{"ligand": "Cl", "count": 3, "distances_Å": {"La–Cl": 2.573}, "bond_order": 1.01, "relaxed_force_constant_N_per_m": 160, "ligand's_intrinsic_charge_e": -0.4}], "angles_degrees": {"Cl–La–Cl": [119]}, "centre's_charge_e": {"intrinsic": 1.2, "Bader": 2.11}, "dipole_moment_D": 1.69, "highest_filled_level_eV": -8.9, "orbital_gap_eV": 6.33, "zero_point_energy_kJ_per_mol": 6.7, "entropy_at_298_K_J_per_mol_K": 358, "strongest_harmonic_infrared_bands_[cm⁻¹,km/mol]": [[311, 1], [326, 297]], "atoms_Å": "La 0.000 0.000 0.000; Cl 1.425 -1.490 -1.539; Cl 0.240 2.557 -0.159; Cl -1.061 -1.029 2.106"}}, {"species": "pyridine", "name": "pyridine", "formula": "C5H5N", "smiles": "c1ccncc1", "spin": "singlet"}], "run_times": ["search over shapes, conformers and spins, with the learned potential OrbMol-v2, 3 runs (4 to 15 atoms): 12 to 89 s each on 4 vCPUs (AMD EPYC).", "PBE0-D3(BJ) relaxations and vibrations, in the DFT code (15 atoms): 762 s on 8 vCPUs (Intel Xeon).", "single points in four functionals, with PBE0's charges and bond orders, in the DFT code (15 atoms): 246 s on 8 vCPUs (AMD EPYC).", "PBE0-D3(BJ) relaxations and vibrations, in the DFT code, 2 runs (4 to 11 atoms): 23 to 248 s each on 4 vCPUs (AMD EPYC).", "single points in four functionals, with PBE0's charges and bond orders, in the DFT code, 2 runs (4 to 11 atoms): 44 to 87 s each on 4 vCPUs (AMD EPYC, Intel Xeon).", "PBE0 single points without and with spin–orbit coupling, in the DFT code (15 atoms): 22 s on 8 vCPUs (AMD EPYC).", "CCSD(T) in a triple-zeta basis, and MP2 in a quadruple-zeta one, in the DFT code (15 atoms): 469 s on 32 vCPUs (AMD EPYC).", "PBE0 single points without and with spin–orbit coupling, in the DFT code, 2 runs (4 to 11 atoms): 5 to 11 s each on 4 vCPUs (AMD EPYC).", "CCSD(T) in a triple-zeta basis, and MP2 in a quadruple-zeta one, in the DFT code (4 atoms): 38 s on 8 vCPUs (AMD EPYC).", "CCSD(T) in a triple-zeta basis, and MP2 in a quadruple-zeta one, in the DFT code (11 atoms): 17 s on 16 vCPUs (AMD EPYC).", "PBE0-D3(BJ) single points of the two unrelaxed fragments, in the DFT code (4 atoms): 12 s on 8 vCPUs (AMD EPYC)."]}